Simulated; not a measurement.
{"title": "P in place of Si, by its depth in H-covered Si(111)", "sort": "surface segregation", "process": "epitaxy on Si from the vapour, or its doping, pretreatment or contamination", "equation": "P (deep) + Si (shallow) → P (shallow) + Si (deep)", "surface": "H-covered Si(111): unreconstructed. Each dangling bond bears H.", "series": [{"series": "surface segregation, as the face changes (dopant: P; crystal: Si; cover: H)", "what_changes": "the face", "here": "(111)"}, {"series": "surface segregation, as the dopant changes (crystal: Si; face: (111); cover: H)", "what_changes": "the dopant", "here": "P"}, {"series": "surface segregation, as the crystal changes (dopant: P; face: (111); cover: H)", "what_changes": "the crystal", "here": "Si"}], "method": {"slab": "The slab has 12 atomic layers, and was built at the bulk's r²SCAN+rVV10 lattice constants. Its lowest two layers are held, as is the underside's ending of H. The top's reconstruction and cover were chosen, and weren't tested against others. The dopant was relaxed from the lattice's sites. No other form, such as an interstitial, was searched for. For this record DFT relaxed all but the 27 held atoms of the slab's 126 (Si₁₀₇PH₁₈), in a periodic cell of 11.53 by 11.53 Å at 120° (1.15 nm²) that is 32.5 Å high.", "dft": "Plane-wave PAW DFT in our DFT code, with a cutoff of 510 eV (around which the plane waves fade out), a 2×2 mesh of k-points shifted from Γ by 0.5 and 0.5 of a step, Gaussian smearing of 0.02 eV and a dipole correction. Each gas is one molecule in a box, at the same cutoff. Structures were converged on r²SCAN+rVV10's own forces, to 0.03 eV/Å unless a doubt says otherwise, by our optimiser, in which a learned potential only chooses the next point. Each energy is then a single point with a search for lower electronic states, magnetic ones included. The values in HSE06-D3(BJ), rev-vdW-DF2 and RPBE are such single points on r²SCAN+rVV10's structures, and not those methods' own minima or saddles. RPBE has no dispersion term, so can put a state that dispersion binds, as it does a large adsorbed molecule, far too high.", "search": "Each slab was relaxed by DFT from the built lattice, with no search for rebuilt forms, so a lower form may exist."}, "known_errors": ["This sort of step missed our check against measurements. Against 6 measured segregation enthalpies on Si(001) and Ge(001), r²SCAN+rVV10 was off by 0.29 eV on average (53% of their mean size), and too low in 4. On the same structures the error was 0.30 eV (53%) in HSE06-D3(BJ), 0.26 eV (47%) in rev-vdW-DF2, 0.28 eV (51%) in RPBE. Of 9 differences over 0.3 eV between those cases, r²SCAN+rVV10 had the right sign in 8, and was off by 0.39 eV (72%) on average. The references are all one laboratory's, from growth that may not have reached equilibrium, and no compound was checked.", "On our structures, mostly of non-metals, VASP's single points repeated 133 of r²SCAN+rVV10's barriers to 0.008 eV on average (1% of their mean size), and 159 reaction energies to 0.012 eV (1%). A finer k-mesh moved such values by under 0.01 eV on average (under 1%), and by 0.17 eV at most.", "Segregation energies can depend more on the k-mesh than that average, where the dopant gives a carrier. A dopant can also give its carrier to the surface's own states, and its energy then needn't have levelled off by the deep reference's layer.", "Energies are electronic ones, extrapolated to no smearing, with no zero-point, thermal or entropy terms and no spin–orbit coupling. They hold for this slab and coverage, and the slab's size wasn't varied for this case."], "values": [{"quantity": "segregation energy to the top atomic layer", "definition": "The neutral slab's energy with the P atom there, less that with it in the eighth atomic layer, so it's negative where the shallower site is favoured. There is one P atom to 115 Å² of the face, so neither state is the dilute bulk's. In a covered site the P atom starts bonded to that site's H.", "eV": {"r²SCAN+rVV10": 0.17, "HSE06-D3(BJ)": 0.16, "rev-vdW-DF2": 0.18, "RPBE": 0.13}, "agreement": "The slab's 3 methods with dispersion agree on the sign, and span 0.02 eV, or 12% of r²SCAN+rVV10's value. RPBE, without dispersion, has the same sign as r²SCAN+rVV10."}, {"quantity": "segregation energy to the second atomic layer", "definition": "As for the value before, at this site.", "eV": {"r²SCAN+rVV10": -0.02, "HSE06-D3(BJ)": -0.03, "rev-vdW-DF2": -0.02, "RPBE": -0.02}, "agreement": "The slab's 3 methods with dispersion agree on the sign, and span 0.01 eV."}, {"quantity": "segregation energy to the third atomic layer", "definition": "As for the value before, at this site.", "eV": {"r²SCAN+rVV10": 0.02, "HSE06-D3(BJ)": 0.01, "rev-vdW-DF2": 0.02, "RPBE": 0.02}, "agreement": "The slab's 3 methods with dispersion agree on the sign, and span 0.01 eV."}, {"quantity": "segregation energy to the fourth atomic layer", "definition": "As for the value before, at this site.", "eV": {"r²SCAN+rVV10": 0.01, "HSE06-D3(BJ)": 0.01, "rev-vdW-DF2": 0.02, "RPBE": 0.02}, "agreement": "The slab's 3 methods with dispersion agree on the sign, and span 0.01 eV."}, {"quantity": "segregation energy to the top atomic layer, with that site's H gone to the gas as ½ H₂", "definition": "The energy of the slab with a bare P atom in its top layer and of half a H₂ molecule, less that of the wholly covered slab with the P atom in the eighth atomic layer.", "eV": {"r²SCAN+rVV10": -0.52, "HSE06-D3(BJ)": -0.53, "rev-vdW-DF2": -0.53, "RPBE": -0.73}, "agreement": "The slab's 3 methods with dispersion agree on the sign, and span 0.01 eV, or 2% of r²SCAN+rVV10's value. RPBE, without dispersion, has the same sign as r²SCAN+rVV10."}], "notes": ["In HSE06-D3(BJ) the total moment of 5 of the states doesn't fit the number of electrons, since levels are partly filled over the k-points. A state with a gap may lie lower in that method."], "states": {"about": "All of these are r²SCAN+rVV10's, unless a key names another method. An atom's number is its place in the cell, and a bonded neighbour is any atom within about 1.3 times the sum of the covalent radii, which at a saddle can be a mere contact. Bader's charges are left out where their basins were doubtful, and on a slab with covalent bonds between like atoms, where their signs can mislead. Löwdin's are on another scale, and are too positive by the electrons that their orbitals miss, as their mean shows. A slab's gap and edges are those of the whole thin slab at its k-points, surface states and underside included, so they aren't the material's own. Those points omit Γ, so they can overstate even the slab's gap, and serve only to compare states. Where a molecule has no bound empty level, its LUMO is a state of its box. The dipole is the whole cell's, and is positive where its positive end is on top.", "each": [{"state": "P in the top atomic layer", "formula": "Si₁₀₇PH₁₈", "forms_relaxed_by_dft": 1, "bonded_neighbours_Å": {"P5": "H125 1.42, Si14 2.33, Si18 2.33, Si17 2.33"}, "loewdin_charges_e": {"P5": 0.14, "mean of all atoms": 0.04}, "gap_eV": {"r²SCAN+rVV10": 0.0, "HSE06-D3(BJ)": 0.0}, "dipole_e_Å": 0.32, "positions_Å": "P5 1.97 5.52 23.71; Si14 1.93 3.27 23.12; Si17 0.01 6.65 23.11; Si18 3.90 6.68 23.12; H125 1.97 5.52 25.13"}, {"state": "P in the second atomic layer", "formula": "Si₁₀₇PH₁₈", "forms_relaxed_by_dft": 1, "bonded_neighbours_Å": {"P14": "Si23 2.30, Si1 2.32, Si5 2.32, Si2 2.33"}, "loewdin_charges_e": {"P14": 0.02, "mean of all atoms": 0.04}, "gap_eV": {"r²SCAN+rVV10": 0.0, "HSE06-D3(BJ)": 0.0}, "dipole_e_Å": 0.26, "positions_Å": "Si1 0.07 2.20 23.84; Si2 3.84 2.22 23.85; Si5 1.98 5.50 23.84; P14 1.95 3.31 23.05; Si23 1.95 3.31 20.74"}, {"state": "P in the third atomic layer", "formula": "Si₁₀₇PH₁₈", "forms_relaxed_by_dft": 1, "bonded_neighbours_Å": {"P23": "Si14 2.30, Si32 2.34, Si28 2.34, Si31 2.35"}, "loewdin_charges_e": {"P23": 0.03, "mean of all atoms": 0.04}, "gap_eV": {"r²SCAN+rVV10": 0.0, "HSE06-D3(BJ)": 0.0}, "dipole_e_Å": 0.14, "positions_Å": "Si14 1.96 3.31 23.03; P23 1.96 3.31 20.73; Si28 1.93 1.08 20.02; Si31 0.03 4.42 20.02; Si32 3.87 4.45 20.02"}, {"state": "P in the fourth atomic layer", "formula": "Si₁₀₇PH₁₈", "forms_relaxed_by_dft": 1, "bonded_neighbours_Å": {"P31": "Si40 2.34, Si26 2.34, Si22 2.34, Si23 2.35"}, "loewdin_charges_e": {"P31": 0.03, "mean of all atoms": 0.04}, "gap_eV": {"r²SCAN+rVV10": 0.0, "HSE06-D3(BJ)": 0.0}, "dipole_e_Å": 0.11, "positions_Å": "Si22 -1.88 3.29 20.77; Si23 1.94 3.32 20.78; Si26 0.05 6.64 20.77; P31 0.02 4.43 20.02; Si40 0.02 4.43 17.68"}, {"state": "P in the eighth atomic layer", "formula": "Si₁₀₇PH₁₈", "forms_relaxed_by_dft": 1, "bonded_neighbours_Å": {"P68": "Si77 2.34, Si55 2.34, Si59 2.34, Si56 2.35"}, "loewdin_charges_e": {"P68": 0.03, "mean of all atoms": 0.04}, "gap_eV": {"r²SCAN+rVV10": 0.0, "HSE06-D3(BJ)": 0.0}, "dipole_e_Å": -0.06, "positions_Å": "Si55 0.03 2.19 14.51; Si56 3.86 2.21 14.52; Si59 1.96 5.54 14.51; P68 1.93 3.32 13.75; Si77 1.93 3.32 11.41"}, {"state": "P in the top atomic layer, without that site's H", "formula": "Si₁₀₇PH₁₇", "forms_relaxed_by_dft": 1, "bonded_neighbours_Å": {"P5": "Si14 2.31, Si18 2.31, Si17 2.31"}, "loewdin_charges_e": {"P5": -0.18, "mean of all atoms": 0.04}, "gap_eV": {"r²SCAN+rVV10": 1.1, "HSE06-D3(BJ)": 1.51}, "band_edges_from_the_vacuum_eV": {"r²SCAN+rVV10": {"highest_filled": -5.04, "lowest_empty": -3.94}, "HSE06-D3(BJ)": {"highest_filled": -5.26, "lowest_empty": -3.75}}, "dipole_e_Å": -0.06, "positions_Å": "P5 1.93 5.54 24.07; Si14 1.93 3.42 23.17; Si17 0.09 6.61 23.17; Si18 3.77 6.61 23.17"}, {"state": "H₂ in the gas", "formula": "H₂", "bonded_neighbours_Å": {"H1": "H2 0.74"}, "loewdin_charges_e": {"H1": 0.04, "mean of all atoms": 0.04}, "homo_lumo_gap_eV": {"r²SCAN+rVV10": 10.91, "HSE06-D3(BJ)": 11.48}}]}, "run_times": ["r²SCAN+rVV10 relaxation in our DFT code, with the learned potential PET-MAD choosing the steps, 6 runs (125 to 126 atoms): 83 to 297 s each on 16 vCPUs (AMD EPYC).", "r²SCAN+rVV10 single point in our DFT code, with a search for lower electronic states, 6 runs (125 to 126 atoms): 119 to 333 s each on 16 vCPUs (AMD EPYC, Intel Xeon).", "r²SCAN+rVV10 relaxation of a molecule in our DFT code, with the learned potential PET-MAD choosing the steps (2 atoms): 15 s on 8 vCPUs (AMD EPYC).", "r²SCAN+rVV10 single point of a molecule in our DFT code, with a search for lower electronic states (2 atoms): 18 s on 8 vCPUs (AMD EPYC).", "rev-vdW-DF2 single point in our DFT code, with a search for lower electronic states, 6 runs (125 to 126 atoms): 78 to 194 s each on 16 vCPUs (AMD EPYC, Intel Xeon).", "RPBE single point in our DFT code, with a search for lower electronic states, 6 runs (125 to 126 atoms): 75 to 120 s each on 16 vCPUs (AMD EPYC).", "HSE06-D3(BJ) single point in our DFT code, with a search for lower electronic states, 6 runs (125 to 126 atoms): 16 to 21 s each on one H200.", "rev-vdW-DF2 single point of a molecule in our DFT code, with a search for lower electronic states (2 atoms): 9 s on 8 vCPUs (AMD EPYC).", "RPBE single point of a molecule in our DFT code, with a search for lower electronic states (2 atoms): 6 s on 8 vCPUs (AMD EPYC).", "HSE06-D3(BJ) single point of a molecule in our DFT code, with a search for lower electronic states (2 atoms): 9 s on 8 vCPUs (AMD EPYC).", "ωB97M-V single point of a molecule in our DFT code, with a search for lower electronic states (2 atoms): 22 s on 8 vCPUs (AMD EPYC)."]}